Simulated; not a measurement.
{"formula": "Sc5ZrNi4", "space_group": "P4/mmm", "property": "surface energy and work function", "of": {"face": "(1 0 0)", "terminations": ["Ni (out of ZrNi4), with 5 Sc at 1.58 Å beneath it as cut", "ZrNi3 (out of ZrNi4), with 5 Sc at 1.58 Å beneath it as cut"]}, "method": {"name": "r²SCAN on a slab", "program": "dft", "known_error": "In our r²SCAN tests on four faces of Fe and Ni, work functions were 0.25 to 1.0 eV too low, and Fe's mean surface energy matched measurement; other magnets' are untested."}, "notes": ["The slab was started in the crystal's magnetic order, and no other was tried at the face.", "The surface stress is rough: in our test on one face of a metal, it went from 0.8 to 1.9 N/m with the mesh and the thickness.", "The cut shares one plane's atoms unevenly between the two sides, and a face that ends in a whole plane can have very different values.", "The cut breaks 29.4 Sc–Ni (2.72 to 2.73 Å), 13.8 Ni–Ni (3.13 to 3.16 Å), 9.2 Sc–Sc (3.16 Å), 7.3 Sc–Zr (3.25 Å) and 1.8 Zr–Zr (3.16 Å) bonds per nm², for the two new faces together.", "The slab's two sides differ, so its energy and stress are their means, and any pair of numbers is in the order of the terminations.", "The slab is bare and stoichiometric. A learned potential (PET-OMat) chose its cut and starting positions, from which r²SCAN relaxed it, with its middle held. A reconstruction may have been missed, and no other thickness was tried."], "caution": "The crystal's structure or ground state is in some doubt; see the notes after the results.", "structure": {"cell": {"a": 3.158, "c": 17.252}, "sites": [["Sc", "1a", 0, 0, 0], ["Sc", "2g", 0, 0, 0.1826], ["Sc", "2g", 0, 0, 0.3634], ["Zr", "1d", 0.5, 0.5, 0.5], ["Ni", "2h", 0.5, 0.5, 0.0914], ["Ni", "2h", 0.5, 0.5, 0.2727]], "relaxed_in": "r²SCAN", "starting_structure": "a calculated one from the Alexandria database", "slab": {"atoms": 80, "thickness_A": 12.6, "surface_cell": {"a": 6.32, "b": 17.54, "gamma": 100.4}}}, "values": {"mean_surface_energy_J_per_m2": 1.84, "work_function_eV": [3.73, 3.95], "mean_tensile_surface_stress_averaged_over_directions_N_per_m": 0.7, "outer_atoms_move_out_from_slab_middle_A": [{"Ni": -0.41}, {"Zr": -0.12, "Ni": -0.31}]}, "ground_state": {"method": "r²SCAN", "program": "dft", "energy_above_hull_meV_per_atom": 38, "magnetic_order": "antiferromagnetic", "kind_of_order_is_decided_in_this_method": false}, "notes_on_the_results": {"notes": ["Another cut of this face gives 1.84 J/m², as the mean of its two sides.", "The remaining notes are on the crystal's structure and ground state.", "The magnetic order is undecided, since the lowest states are too close to rank with confidence. Only some starts reach its moments, and DFT often gives such a metal moments that the real one lacks, so this one's may not be real."]}, "run_times": {"this_property": ["The learned potential PET-OMat, first guess at the structure, which DFT may not use (20 atoms): 9 s on 4 vCPUs (AMD EPYC).", "The learned potential PET-OMat, screening and relaxations of candidate slabs, 4 runs: from 63 s (at most 100 atoms, 3 faces) to 3.6 min (at most 96 atoms, 7 faces) on 16 vCPUs, summing to 7.7 min.", "r²SCAN relaxation in a fixed cell, 3 runs (spin-polarised, cell with vacuum): from 88 s (20 atoms, 81 k-points, 4 steps) to 28 min (80 atoms, 18 k-points, 5 steps) on 16 vCPUs, summing to 52 min.", "r²SCAN relaxation in a fixed cell (80 atoms, 18 k-points, spin-polarised, cell with vacuum, 7 steps): 20 min on 32 vCPUs (AMD EPYC).", "r²SCAN single point, 7 runs (spin-polarised): from 2.4 min (20 atoms, 169 k-points, cell with vacuum) to 53 min (80 atoms, 36 k-points, cell with vacuum) on 16 vCPUs (Intel Xeon), summing to 2.0 h.", "Together these used 58 vCPU-hours.", "These runs were for 4 cuts of its faces together."]}}